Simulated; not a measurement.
{"formula": "PbF2", "space_group": "Fm-3m", "property": "the elastic constants, and the bulk, shear and Young's moduli", "method": {"name": "small strains, starting from the crystal as relaxed in LAK", "program": "VASP 6.6.1", "run_in": "LAK", "as_run": ["VASP strained the relaxed crystal, in LAK."], "in_general": "The cell is strained slightly along each independent direction, its atoms are relaxed, and the elastic constants are read from the stresses, in the ground state's own method and magnetic order. The moduli are Hill's means for a dense polycrystal at 0 K. They say how a perfect crystal gives at first, and nothing of when it yields or breaks. Our DFT code, VASP or ABINIT gives the forces and stresses, and our own scripts fit the constants to them. Outside our DFT code they also relax the atoms, and they correct VASP's stress for its cutoff."}, "notes": ["VASP strained the relaxed crystal, in LAK."], "structure": {"cell": {"a": 5.983}, "sites": [["Pb", "4a", 0, 0, 0], ["F", "8c", 0.25, 0.25, 0.25]], "relaxed_in": "LAK", "starting_structure": "a measured one from the Crystallography Open Database"}, "values": {"bulk_modulus_in_GPa": 75, "shear_modulus_in_GPa": 24, "Young's_modulus_in_GPa": 65}, "notes_on_the_results": {"notes": ["Elastic constants in GPa (atoms relaxed under strains of about 1%): C₁₁ = 109, C₁₂ = 58.5, C₄₄ = 23.0.", "A polycrystal, by Hill's mean: bulk modulus 75.3 GPa, shear modulus 23.8 GPa, Young's modulus 64.7 GPa, Poisson's ratio 0.36."]}, "run_times": {"this_calculation": ["The learned potential PET-OMat, finite-difference Hessian to precondition DFT's relaxation, 2 runs (3 atoms): 8 to 9 s each on 4 vCPUs (AMD EPYC).", "VASP, LAK relaxation in a fixed cell for the elastic constants, 2 runs (3 atoms, 7×7×7 k-mesh, 2 steps): 54 to 59 s each on 4 vCPUs.", "Together these used 8.7 vCPU-minutes."]}}